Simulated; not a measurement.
{"material": "amorphous Si₇₅Ba₂₅ oxynitride with 51% N", "nominal_atomic_percent": {"Ba": 10.44, "N": 29.7, "O": 28.54, "Si": 31.32}, "how_its_cells_were_made": "The learned potential PET-MAD-S 1.6 cooled 6 melts of about 101 atoms (starting temperature 3600 to 4300 K) at 78 to 95 K/ps, with its pressure corrected to DFT's, to 45% of their starting temperature, and then to 300 K in a few ps. VASP, in r²SCAN+rVV10 without spin, then relaxed each glass's atoms and volume at 0 K. Springs kept the hot anions from pairing. So fast a quench leaves more disorder than a real glass has, and the composition may really crystallise or unmix.", "cell": "Number 3 of 6. One cell's values scatter about the glass's.", "atoms_in_the_cell": {"Ba": 10, "N": 30, "O": 29, "Si": 32}, "structure": {"method": "A learned potential's quench, last relaxed in r²SCAN+rVV10 by our DFT code.", "cubic_cell_side_angstrom": 11.337, "positions_angstrom": {"Ba": [[4.59, 6.36, 1.62], [9.53, 0.19, 7.63], [3.54, 3.95, 5.58], [11.04, 2.93, 0.32], [10.71, 2.02, 4.65], [5.52, 10.12, 1.81], [11.29, 8.51, 3.83], [9.3, 10.99, 0.95], [1.22, 5.88, 8.72], [5.43, 6.7, 8.09]], "N": [[7.53, 4.84, 4.05], [4.13, 4.02, 9.61], [4.54, 1.45, 2.97], [3.54, 8.98, 0.39], [2.02, 7.28, 2.08], [8.91, 2.63, 8.93], [5.94, 5.15, 5.96], [8.27, 3.24, 6.35], [6.95, 7.49, 1.42], [0.65, 10.55, 8.19], [6.34, 2.78, 1.95], [6.36, 7.52, 4.05], [7.41, 0.55, 3.41], [4.29, 10.39, 4.19], [2.17, 2.64, 10.38], [10.34, 4.61, 3.93], [4.28, 1.27, 0.11], [9.5, 7.56, 0.4], [5.11, 10.64, 9.83], [3.08, 10.36, 6.7], [2.2, 11.05, 10.42], [2.18, 5.33, 11.24], [0.93, 7.77, 11.15], [6.42, 4.51, 11.19], [8.71, 4.73, 1.57], [3.82, 1.41, 8.45], [6.2, 2.1, 9.73], [1.08, 9.98, 1.83], [1.02, 6.31, 5.17], [7.39, 9.38, 10.95]], "O": [[11.03, 0.84, 10.29], [1.94, 0.53, 3.72], [7.71, 6.89, 9.92], [9.77, 5.22, 10.5], [5.55, 0.13, 6.93], [8.99, 5.33, 8.03], [7.51, 10.19, 5.69], [1.39, 8.23, 6.98], [7.06, 9.66, 8.16], [8.2, 9.36, 3.18], [1.45, 3.7, 4.21], [6.7, 4.33, 8.47], [10.74, 9.75, 10.42], [2.94, 8.97, 8.97], [8.27, 2.33, 0.2], [9.73, 10.89, 4.74], [3.81, 3.65, 1.17], [11.0, 0.96, 2.39], [11.22, 5.64, 1.29], [3.59, 1.34, 5.6], [2.08, 3.51, 7.7], [5.26, 8.88, 6.37], [3.13, 6.27, 6.99], [10.26, 7.4, 9.2], [3.09, 8.1, 5.03], [9.0, 6.89, 3.22], [1.87, 1.34, 1.31], [7.88, 0.22, 9.78], [6.1, 2.67, 4.76]], "Si": [[2.97, 2.86, 8.83], [2.56, 1.17, 11.21], [5.86, 3.8, 9.8], [3.94, 0.49, 6.98], [7.41, 3.68, 0.9], [1.94, 9.6, 7.74], [8.2, 10.68, 4.26], [3.92, 9.43, 5.46], [3.48, 9.84, 10.28], [3.09, 3.99, 11.05], [6.28, 1.78, 3.39], [9.1, 6.21, 9.36], [2.2, 7.14, 6.01], [1.31, 6.4, 0.84], [6.32, 10.06, 6.74], [0.54, 10.91, 9.81], [1.12, 0.24, 2.3], [7.79, 7.84, 0.02], [0.52, 4.98, 4.37], [7.61, 7.79, 2.93], [8.24, 3.79, 7.92], [8.96, 5.21, 3.26], [4.73, 2.31, 1.48], [4.92, 1.03, 9.82], [10.74, 8.16, 10.64], [6.53, 6.05, 4.7], [1.97, 8.71, 1.09], [3.56, 0.55, 4.09], [9.71, 5.85, 0.71], [7.87, 1.88, 9.96], [7.05, 3.84, 5.42], [6.81, 10.24, 9.71]]}}, "density": {"method": "The volume that VASP's r²SCAN+rVV10 gave after the learned potential's quench.", "known_error": "It was 4% from the measured density (root mean square) in 45 oxide glasses and dense films.", "g_per_cm3": 3.6}, "thermal_conductivity": {"method": "Calculated by the harmonic theory of Allen and Feldman, in r²SCAN+rVV10 without spin, by our plane-wave PAW DFT code. That relaxed the cell's atoms again at its volume, to 0.003 eV/Å, and found its force constants by perturbation theory, at 500 eV and Γ. They were interpolated to 4×4×4 wavevectors, with the long-ranged forces of the Born charges. A mode's diffusivity sums its couplings to the others by the heat flux, and we gave that sum's delta function a Gaussian's standard deviation of 1.5 meV, which is four spacings of the lower half of the modes. The modes have Bose–Einstein statistics, and the structure is frozen at every temperature. Anharmonicity, the long free paths of sound waves, any electrons' heat and a film's interfaces are left out.", "known_error": "It usually reads low, and it failed its check on films. For about 55 bulk oxide glasses at room temperature, it gave a median 0.8 of the measured value, and 0.65 to 1.1 for eight in ten. About a quarter of those were measured as diffusivities, which we multiplied by our own heat capacities. For 19 oxide and nitride films the median was 0.8 too, but that range was 0.5 to 1.6, and it predicted the changes between one laboratory's films no better than assuming none. In–Zn and In–Ga–Zn oxides read 0.45 to 0.75, and no oxide of Hf or Zr could be checked. Other temperatures are nearly unchecked, and the cold values can be much lower still, as Si₃N₄'s was at 100 K.", "at_300_k_w_per_m_k": 0.691, "along_x_y_and_z_at_300_k_w_per_m_k": [0.59, 0.754, 0.73], "by_temperature_w_per_m_k": {"100 K": 0.313, "150 K": 0.454, "200 K": 0.558, "250 K": 0.634, "300 K": 0.691, "400 K": 0.769, "500 K": 0.816, "600 K": 0.846}}, "dielectric_response": {"method": "Perturbation theory in r²SCAN+rVV10 by our DFT code, on a shifted 2×2×2 mesh, with the ions' part from the harmonic modes at Γ. One soft mode can dominate that part in a cell.", "known_error": "These weren't themselves checked against measurements. In 356 oxide cells both constants were a median 2% above those of a method in VASP, whose static constant erred by about 25% against measured oxides. That one was 1.6 to 1.8 times too high for five of nine films with much La or Zr, and only 0.4 to 0.6 of the four highest measured constants, those of Nb₂O₅, SrTa₂O₆, LaLuO₃ and a bismuth borate.", "electronic_dielectric_constant": 3.26, "static_dielectric_constant": 9.15, "mean_born_charges_e": {"Ba": 2.7, "N": -2.25, "O": -1.96, "Si": 3.04}}, "run_times": ["r²SCAN+rVV10 relaxation, perturbation theory with a field and Allen–Feldman sums in our DFT code (101 atoms): 456 s on 16 vCPUs (AMD EPYC)."]}